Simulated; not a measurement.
{"formula": "Ca3Pd4Ge2", "space_group": "C2/m", "property": "electric field gradients and quadrupole couplings", "method": {"name": "r²SCAN", "program": "our DFT code", "known_error": "In our tests on 74 crystals, 83 quadrupole couplings of various elements lay typically 10% from the measured ones, and within 25% four times in five, though small ones can be far off."}, "notes": ["The gradients are for atoms at rest. Vzz is the tensor's principal value of largest size. A coupling is the size of eQVzz/h, for the isotope's tabulated quadrupole moment Q (Stone, IAEA, INDC(NDS)-0833, 2021). A site's number counts its element's sites in the structure's order."], "caution": "Some of these results are doubtful; see the notes after them.", "values": {"sites": {"Ca1": {"Vzz_1e21_V_per_m2": -3.06, "asymmetry": 0.99, "isotope": "43Ca", "quadrupole_coupling_size_MHz": 3.02, "highest_NQR_line_MHz": 0.579}, "Ca2": {"Vzz_1e21_V_per_m2": -2.42, "asymmetry": 0.81, "Vzz_axis": "at 25° to its shortest bond (to Pd)", "isotope": "43Ca", "quadrupole_coupling_size_MHz": 2.39, "highest_NQR_line_MHz": 0.475}, "Pd1": {"Vzz_1e21_V_per_m2": 13.4, "asymmetry": 0.82, "isotope": "105Pd", "quadrupole_coupling_size_MHz": 213, "highest_NQR_line_MHz": 58.1}, "Pd2": {"Vzz_1e21_V_per_m2": 9.36, "asymmetry": 0.07, "isotope": "105Pd", "quadrupole_coupling_size_MHz": 149, "highest_NQR_line_MHz": 44.8}, "Ge": {"Vzz_1e21_V_per_m2": 7.77, "asymmetry": 0.17, "isotope": "73Ge", "quadrupole_coupling_size_MHz": 36.8, "highest_NQR_line_MHz": 6.12}}}, "structure": {"cell": {"a": 10.334, "b": 4.33, "c": 8.522, "beta": 100.77}, "sites": [["Ca", "2a", 0, 0, 0], ["Ca", "4i", 0.3811, 0, 0.6143], ["Pd", "4i", 0.0947, 0, 0.6377], ["Pd", "4i", 0.277, 0, 0.9156], ["Ge", "4i", 0.314, 0, 0.2207]], "relaxed_in": "r²SCAN", "starting_structure": "a calculated one from the Alexandria database"}, "ground_state": {"method": "r²SCAN", "program": "our DFT code", "energy_above_hull_meV_per_atom": 70, "magnetic_order": "none"}, "notes_on_the_results": {"notes": ["The gradient at Pd1 and Pd2 is what is left of large parts that cancel. In our repeats of gradients over 0.3 × 10²¹ V/m² that passed our other checks, our DFT code's and VASP's sizes differed by over a quarter at 3 of 36 sites of Pd and 12 of 55 of Pt.", "At Pd1, Pd2 and Ge, a coarser mesh of k-points may change the gradient by up to a quarter, or by 0.04 × 10²¹ V/m² where it is small.", "Where the asymmetry is near 1, Vzz's sign and axis say little."]}, "run_times": {"this_property": ["Our DFT code, r²SCAN single point with electric field gradients, 2 runs (9 atoms): 25 s (1,152 k-points) and 41 s (2,430 k-points) on 16 vCPUs (AMD EPYC)."]}}